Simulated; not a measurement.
{"formula": "K4TlCe3Se8", "space_group": "R-3m", "property": "plasma frequency and Fermi velocity", "method": {"name": "r²SCAN+rVV10", "program": "The DFT code and BoltzTraP2 26.3.1", "known_error": "In our tests on 28 metals, its plasma frequencies missed the measured ones by 13% in the median and were mostly too high, most of all in the magnets Fe and FeSn, at 1.7 and 2.6 times the measured."}, "notes": ["BoltzTraP2 interpolated the bands from 344 irreducible k-points. The sums over the Fermi surface are at 300 K, without spin–orbit coupling. The plasma frequency is Drude's, unscreened. All electrons are taken to have one mean free path λ, which isn't calculated. Correlations that make electrons heavier are left out.", "These are the figures of the magnetic order that is given, and can change much with that order.", "Where Ce's 4f states lie at the Fermi level, their correlation can make the real velocity and plasma frequency far lower.", "The remaining notes are on the crystal's structure and ground state.", "r²SCAN leaves the 4f electron of trivalent Ce at the Fermi level, which can make an insulator a metal. A partly filled 4f shell has several states in r²SCAN, and a calculation can end in one that is up to 0.1 eV per atom above the lowest.", "r²SCAN+rVV10 can give a metal moments that are too large, or that the real one lacks, and can choose the wrong order."], "caution": "Some of these results are doubtful; see the notes after them.", "values": {"plasma_frequency_eV": 1.12, "rms_fermi_velocity_1e5_m_per_s": 1.02, "resistivity_times_mean_free_path_1e-16_ohm_m2": 97.8, "lowest_plasma_frequency_eV": 0.09, "highest_plasma_frequency_eV": 1.38, "resistivity_times_mean_free_path_along_best_axis_1e-16_ohm_m2": 65.5, "resistivity_times_mean_free_path_along_worst_axis_1e-16_ohm_m2": null, "spin_polarisation_of_current_percent": -42}, "structure": {"cell": {"a": 8.647, "c": 22.638}, "sites": [["K", "3a", 0, 0, 0], ["K", "9e", 0.5, 0, 0], ["Tl", "3b", 0, 0, 0.5], ["Ce", "9d", 0.5, 0, 0.5], ["Se", "6c", 0, 0, 0.2376], ["Se", "18h", 0.1627, 0.8373, 0.0959]], "relaxed_in": "r²SCAN+rVV10", "starting_structure": "a calculated one from the Alexandria database"}, "ground_state": {"method": "r²SCAN+rVV10", "program": "dft", "energy_above_hull_meV_per_atom": 28, "magnetic_order": "ferromagnetic", "kind_of_order_is_decided_in_this_method": false}, "notes_on_the_results": {"notes": ["The plasma frequency is 1.38 eV in the ab plane and 0.09 along c, with a root mean square of 1.12.", "The resistivity times λ is 65.5 × 10⁻¹⁶ Ω m² in the ab plane and 6100 along c, with a harmonic mean of 97.8. A product of over 999 isn't given as a value, since it is only rough, and the k-mesh's noise can make it far too low.", "The mean plasma frequency is 0.61 eV for the majority spin and 0.95 eV for the minority spin, which add in squares. In these sums the two spins have 1.34 and 0.07 states per eV and atom, with root-mean-square velocities of 0.56 and 3.95 × 10⁵ m/s. With one relaxation time, the current's spin polarisation is 42%, in favour of the minority spin.", "A plasma frequency under 0.2 eV may be mostly the k-mesh's noise.", "The remaining notes are on the crystal's structure and ground state.", "The magnetic order is undecided, since the lowest states are too close to rank with confidence.", "The magnetic order is in doubt, since the runs that ranked the orders may have filled the orbitals differently.", "The ground state's Fermi level lies about 0.3 eV below a gap of about 0.5 eV, with 2 holes between them for every 16 atoms."]}, "run_times": {"this_property": ["r²SCAN+rVV10 single point with band energies, 7 runs (16 atoms, 448 k-points, spin-polarised): from 82 s (bands at 49 k-points) to 4.0 min (bands at 320 k-points) on 16 vCPUs, summing to 18 min.", "BoltzTraP2, band interpolation and Boltzmann transport, 4 runs (16 atoms, 5 bands): from 2 s (28 irreducible k-points) to 3 s (344 irreducible k-points) on 4 vCPUs (AMD EPYC), summing to 11 s.", "Together these used 4.7 vCPU-hours."]}}